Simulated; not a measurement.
{"formula": "Sc3Co7B2", "space_group": "R-3m", "property": "orbital make-up of the electronic states", "method": {"name": "r²SCAN, with Löwdin's projections of the states", "program": "our DFT code", "known_error": "In our tests on 61 crystals, our DFT code and VASP agreed within 0.05 eV on a centre and 1 point on a share nine times in ten, but another choice of orbitals often changes a share by 10 to 60% of itself, and typically moves a centre by 0.1 eV, or by 0.3 for an early metal's d and 0.7 for a metal's p."}, "notes": ["Our DFT code projects the states on free atoms' orbitals, made orthogonal by Löwdin's method, and our own script averages over energy, so counts and shares are approximate.", "A shell's centre is the mean energy of the middle 80% of its filled states, over all its element's atoms, and its marks are the means around their 10% and 90% points. Its count includes its share of the bonds, so a formally empty shell has one too.", "Energies are from the Fermi level, and states are counted down to −12 eV, or −17 for Sc 3d and B 2p. A shell may have gaps between its marks, so its centre is a mean and needn't be a level. Weight in a distant band can pull a mark far out, and the centre too.", "Densities of states are of both spins, and are converged to about 5%, except beside narrow peaks and in dips. Those at the Fermi level are averaged over about 0.1 eV, so beside a steep edge they take in its tail.", "The rest of the states lies in shells that aren't named, such as most elements' outer s, or in no orbital, as between the atoms. Most metals' empty p shells aren't projected on, so their neighbours' counts and shares take in part of that weight.", "The d shell of Sc is wide enough to take in part of the neighbours' states, so its weight in the filled states and at the Fermi level can be too high.", "The remaining notes are on the crystal's structure and ground state.", "r²SCAN puts the magnetic metals Cr, Fe and Co too low in energy beside many of their compounds, so one that has been made can seem unstable, most of all where that element is among its competing phases.", "r²SCAN can give a metal moments that are too large, or that the real one lacks, and can choose the wrong order."], "values": {"filled_shells": {"Sc 3d": {"electrons_per_atom": 1.9, "centre_eV": -2.24, "lower_mark_eV": -4.8, "upper_mark_eV": -0.6}, "Co 3d": {"electrons_per_atom": 7.8, "centre_eV": -2.48, "lower_mark_eV": -4.4, "upper_mark_eV": -0.8}, "B 2p": {"electrons_per_atom": 2.8, "centre_eV": -4.26, "lower_mark_eV": -6.7, "upper_mark_eV": -1.3}}, "states_at_the_fermi_level_per_eV_per_atom": 0.46, "mean_states_per_eV_per_atom_in_ranges_from_the_fermi_level": {"−1.5 to 0 eV": 0.89, "−0.3 to 0 eV": 0.62, "0 to 0.3 eV": 0.67, "0 to 1.5 eV": 0.84}, "shares_at_the_fermi_level_percent": {"Co 3d": 70, "Sc 3d": 15, "B 2p": 4, "the rest": 11}, "states_at_the_fermi_level_per_eV_per_atom_of_its_element": {"Sc 3d": 0.27, "Co 3d": 0.56, "B 2p": 0.12}}, "structure": {"cell": {"a": 4.901, "c": 20.701}, "sites": [["Sc", "3a", 0, 0, 0], ["Sc", "6c", 0, 0, 0.1441], ["Co", "3b", 0, 0, 0.5], ["Co", "18h", 0.1668, 0.8332, 0.2621], ["B", "6c", 0, 0, 0.332]], "relaxed_in": "r²SCAN", "starting_structure": "a calculated one from the Alexandria database"}, "ground_state": {"method": "r²SCAN", "program": "our DFT code", "energy_above_hull_meV_per_atom": 30, "magnetic_order": "antiferromagnetic"}, "notes_on_the_results": {"notes": ["Within 1.5 eV of the Fermi level the density of states, per eV and atom and averaged over about 0.1 eV, is highest (1.44) at the lower end of that range. Within 1.5 eV of the Fermi level it is lowest (0.46) at the Fermi level."]}, "run_times": {"this_property": ["Our DFT code, r²SCAN single point with density of states (24 atoms, 9×9×9 k-mesh, 16×16×16 k-mesh for the density of states, spin-polarised): 3.2 min on 16 vCPUs (AMD EPYC)."]}}